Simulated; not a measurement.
{"material": "amorphous SiO₂/largely crystalline HfO₂ with an oxide layer of 75% Li and 25% Al", "family": "dipole layers between amorphous silica and largely crystalline hafnia", "design": {"dopant": "Al", "codopant": "Li", "share": 75}, "added_cations_1e14_per_cm2": {"Al": 1.81, "Li": 5.44}, "method": "Learned potentials made this structure. NEP89 quenched the two films, and PET-MAD relaxed them, and then, with every mass set to 25 u, melted the middle of the stack at 5000 K, held it at 3200 K for 4.5 ps, cooled it to 1400 K in 9 ps and then to 100 K, and relaxed it. r²SCAN at 500 eV (PAW, Γ point, dipole correction) then relaxed it for up to 12 steps, towards 0.12 eV/Å. Atoms tagged 0 stayed where the potentials put them, and those tagged 2 moved as one body. The undoped stacks' and crystalline oxides' values were calculated beforehand in the DFT code, with the same PAW files. A threshold shift is the vacuum step of a blank, which is the same stack with a layer of HfO₂, less this stack's.", "check_against_measurements": "This method missed its check: for six elements, differences between mean shifts were 0.32 V off, where 0.25 was allowed and predicting no change gives 0.44. That supports a large change's direction, and not its size. The other quantities are unchecked. Measured with Al alone, in other stacks: +40 mV for each 10¹⁴/cm² (Suarez-Segovia et al., IEEE Electron Device Letters), and +0.12 V for 0.56 nm of its oxide (Zheng et al., IEEE Transactions on Electron Devices, 2022). No measured shift was compared for Li.", "limits": "There is no silicon channel, gate metal or fixed charge, and the layer was put at the interface by hand. The potentials have no explicit long-range electrostatics. PET-MAD's energies favour large dipoles more than r²SCAN's do, so it probably exaggerates differences between layers. The slab's free faces can set its gap. The melt's height is fixed by an assumed volume for each oxide, which the added thickness mostly repeats.", "note": "This is one small glass. Its step scatters from glass to glass by 0.6 to 1.2 V, depending on the layer, so only the mean of many is a prediction. A state's shares are as the DFT code divides it among the atoms, and another division would give other shares.", "zero_of_the_shifts": "The blank only adds HfO₂ to HfO₂, which should shift nothing, yet its vacuum step lies 0.26 ± 0.05 V from that of the stack with no layer, for an unknown cause. So the zero of these shifts is unsure by about that much, and those from the blank were mostly more negative than the measured ones.", "threshold_shift_of_all_cells_V": {"mean": -0.633, "standard_error": 0.081, "cells": 126, "mean_from_the_stack_with_no_layer": -0.372}, "r2SCAN": {"vacuum_step_hafnia_less_silica_eV": -0.852, "slab_gap_eV": 4.256, "highest_filled_state_shares": {"O": 0.93, "Si": 0.01, "Hf": 0.02, "Li": 0.02, "Al": 0.02}, "lowest_empty_state_shares": {"O": 0.39, "Si": 0.0, "Hf": 0.61, "Li": 0.0, "Al": 0.0}, "threshold_shift_V": -0.565, "largest_force_left_eV_per_angstrom": 0.091, "dopants": {"Al": {"effective_coordination_number": 3.94, "oxygen_bond_angstrom": 1.773, "share_of_its_oxygens_on_Si": 0.25, "share_of_its_oxygens_on_Hf": 0.75}, "Li": {"effective_coordination_number": 3.31, "oxygen_bond_angstrom": 1.967, "share_of_its_oxygens_on_Si": 0.52, "share_of_its_oxygens_on_Hf": 0.86}}, "Si_O_Si_bridges": 41, "oxygens_on_one_Si": 14, "O_O_bonds": 0}, "structure_from_the_learned_potentials": {"cell_angstrom": [10.5, 10.5, 28.0], "elements": "O O O O O O Si O O O O O Si Si O O Si O O Si O O Si Si O O O Si O Si Si O O O O O Si O O O Si O O Si Si Si O Si Si Si Si Si O O Si Si O O O O O Si O O Si O O O O O O O Hf O Hf Hf O Hf Hf Hf O Hf O O O O O O O Hf Hf O Hf Hf O O O O Hf O O O Hf O O O O Hf O O O O O Hf O O O Hf Hf Hf O Hf O O O Hf Hf O O O O O O O O O O Hf Hf O O O Hf O Li O O O Li Li Al Li O O O Li Li Al", "tags": "11011101000011110100001111110101011001101010001011111001111110011000000121112121222212212121211121221121211211122111211112222122112212222121112211111111111111", "positions_angstrom": [[8.383, 2.875, 14.058], [4.511, 0.704, 13.113], [5.738, 10.232, 6.364], [5.423, 7.507, 11.337], [5.382, 9.568, 18.733], [2.755, 3.53, 14.569], [6.43, 6.566, 7.592], [1.604, 6.828, 11.972], [1.25, 0.537, 7.477], [0.655, 1.933, 5.356], [3.642, 8.702, 6.802], [6.142, 5.999, 9.114], [7.683, 2.96, 10.719], [4.966, 6.555, 10.108], [10.048, 1.348, 9.17], [2.993, 6.212, 14.063], [0.728, 7.141, 7.993], [2.205, 1.882, 9.524], [9.621, 7.134, 5.446], [8.644, 1.46, 8.331], [10.139, 5.967, 7.75], [3.02, 0.403, 5.684], [4.705, 3.654, 10.762], [1.619, 2.571, 15.286], [8.722, 4.187, 10.783], [8.055, 1.714, 11.711], [9.574, 6.715, 11.136], [2.22, 7.453, 13.338], [0.461, 9.756, 5.251], [3.381, 4.961, 15.029], [0.999, 1.764, 8.513], [4.265, 5.195, 10.663], [2.16, 6.698, 7.34], [0.964, 7.488, 9.547], [4.568, 2.813, 9.356], [4.944, 6.432, 6.877], [1.363, 0.512, 5.86], [7.661, 2.405, 9.208], [1.544, 0.997, 14.907], [7.773, 0.113, 8.105], [3.755, 1.419, 9.386], [8.379, 9.39, 5.934], [9.58, 0.456, 13.362], [7.14, 9.61, 6.991], [4.124, 10.233, 6.741], [3.674, 7.267, 7.512], [5.841, 7.377, 14.352], [10.28, 2.947, 6.341], [0.461, 7.566, 11.083], [8.868, 5.432, 11.828], [3.474, 1.337, 12.068], [8.312, 1.446, 13.293], [3.729, 2.922, 11.84], [0.056, 8.493, 7.397], [9.87, 8.713, 5.944], [5.411, 0.726, 14.406], [1.964, 0.924, 12.282], [0.228, 9.053, 11.694], [6.233, 3.471, 11.212], [7.435, 5.819, 12.394], [0.238, 3.396, 15.017], [9.252, 5.818, 6.394], [8.962, 2.128, 6.879], [5.324, 9.843, 15.278], [9.448, 4.088, 14.353], [9.746, 4.379, 5.75], [3.961, 7.389, 9.108], [6.796, 8.162, 7.655], [7.65, 5.815, 6.799], [4.055, 0.388, 8.235], [0.745, 3.134, 7.657], [4.048, 0.554, 10.728], [5.176, 6.655, 21.219], [8.739, 5.164, 15.318], [5.494, 0.619, 17.222], [8.571, 5.826, 17.176], [5.176, 2.771, 22.692], [7.007, 8.376, 18.615], [3.426, 4.067, 22.322], [0.009, 8.151, 18.674], [1.676, 2.772, 22.694], [6.927, 9.318, 22.32], [10.426, 0.288, 20.934], [6.926, 2.818, 20.738], [7.656, 8.582, 13.134], [5.178, 8.024, 22.69], [5.176, 10.464, 22.744], [6.91, 4.846, 17.687], [3.424, 2.817, 20.737], [1.272, 5.326, 17.776], [3.426, 9.318, 22.32], [9.917, 4.351, 17.791], [6.924, 4.068, 22.322], [10.468, 2.485, 18.524], [7.164, 9.966, 17.0], [1.73, 3.948, 19.053], [3.426, 0.29, 20.93], [4.986, 1.812, 15.48], [8.674, 6.654, 21.22], [10.43, 8.068, 20.734], [3.504, 0.38, 17.614], [1.597, 1.412, 19.182], [10.426, 9.315, 22.321], [1.635, 6.784, 19.088], [3.427, 5.54, 20.933], [3.146, 8.745, 13.094], [10.42, 6.863, 17.064], [1.676, 6.654, 21.218], [7.084, 7.322, 16.813], [10.09, 1.069, 17.156], [8.574, 2.102, 19.142], [8.676, 8.023, 22.691], [8.676, 10.464, 22.749], [6.782, 3.104, 18.679], [5.203, 1.765, 19.041], [4.948, 4.908, 15.43], [10.427, 2.815, 20.74], [7.139, 8.731, 15.093], [0.95, 10.158, 13.405], [3.206, 2.568, 18.578], [8.928, 9.386, 18.582], [5.177, 1.404, 21.219], [3.427, 8.067, 20.735], [1.676, 5.213, 22.745], [5.176, 5.214, 22.747], [5.0, 5.862, 17.332], [1.676, 1.404, 21.222], [8.677, 2.773, 22.695], [9.86, 4.853, 12.994], [4.521, 4.131, 18.239], [8.672, 5.213, 22.748], [6.925, 5.54, 20.932], [2.767, 5.405, 16.5], [6.93, 8.068, 20.734], [1.676, 8.022, 22.689], [6.928, 0.292, 20.932], [1.677, 10.463, 22.747], [3.467, 8.864, 18.49], [10.425, 4.068, 22.324], [1.499, 9.258, 18.103], [5.419, 6.896, 19.063], [3.972, 7.705, 17.011], [8.678, 1.405, 21.223], [10.424, 5.54, 20.934], [10.316, 7.822, 15.424], [1.05, 8.206, 14.221], [6.869, 2.121, 17.045], [9.113, 9.151, 15.674], [6.13, 3.354, 15.573], [4.252, 9.093, 11.636], [6.536, 7.248, 12.749], [4.248, 8.225, 14.916], [1.867, 2.693, 16.901], [8.625, 6.848, 19.059], [7.013, 0.712, 13.993], [8.911, 9.409, 12.102], [1.572, 0.417, 17.061], [8.934, 10.295, 17.017]]}, "structure_after_r2SCAN": {"cell_angstrom": [10.5, 10.5, 28.0], "elements": "O O O O O O Si O O O O O Si Si O O Si O O Si O O Si Si O O O Si O Si Si O O O O O Si O O O Si O O Si Si Si O Si Si Si Si Si O O Si Si O O O O O Si O O Si O O O O O O O Hf O Hf Hf O Hf Hf Hf O Hf O O O O O O O Hf Hf O Hf Hf O O O O Hf O O O Hf O O O O Hf O O O O O Hf O O O Hf Hf Hf O Hf O O O Hf Hf O O O O O O O O O O Hf Hf O O O Hf O Li O O O Li Li Al Li O O O Li Li Al", "tags": "11011101000011110100001111110101011001101010001011111001111110011000000121112121222212212121211121221121211211122111211112222122112212222121112211111111111111", "positions_angstrom": [[8.466, 2.824, 14.119], [4.619, 0.682, 13.146], [5.738, 10.232, 6.364], [5.431, 7.467, 11.363], [5.374, 9.473, 18.875], [2.777, 3.474, 14.686], [6.43, 6.566, 7.592], [1.69, 6.809, 12.013], [1.25, 0.537, 7.477], [0.655, 1.933, 5.356], [3.642, 8.702, 6.802], [6.142, 5.999, 9.114], [7.715, 2.931, 10.779], [4.963, 6.541, 10.114], [10.051, 1.339, 9.159], [2.975, 6.17, 14.2], [0.728, 7.141, 7.993], [2.2, 1.856, 9.532], [9.621, 7.134, 5.446], [8.644, 1.46, 8.331], [10.139, 5.967, 7.75], [3.02, 0.403, 5.684], [4.729, 3.64, 10.776], [1.638, 2.519, 15.408], [8.804, 4.113, 10.907], [8.007, 1.677, 11.79], [9.664, 6.647, 11.205], [2.24, 7.414, 13.422], [0.461, 9.756, 5.251], [3.379, 4.912, 15.16], [0.999, 1.764, 8.513], [4.261, 5.175, 10.653], [2.16, 6.698, 7.34], [0.969, 7.47, 9.557], [4.568, 2.787, 9.384], [4.944, 6.432, 6.877], [1.363, 0.512, 5.86], [7.699, 2.399, 9.253], [1.531, 0.957, 14.983], [7.773, 0.113, 8.105], [3.753, 1.394, 9.414], [8.379, 9.39, 5.934], [9.612, 0.406, 13.389], [7.14, 9.61, 6.991], [4.124, 10.233, 6.741], [3.674, 7.267, 7.512], [5.874, 7.277, 14.415], [10.28, 2.947, 6.341], [0.53, 7.524, 11.119], [8.934, 5.39, 11.918], [3.549, 1.312, 12.127], [8.339, 1.399, 13.358], [3.795, 2.896, 11.888], [0.056, 8.493, 7.397], [9.87, 8.713, 5.944], [5.454, 0.665, 14.494], [2.048, 0.881, 12.376], [0.291, 9.01, 11.74], [6.267, 3.506, 11.197], [7.489, 5.81, 12.422], [0.278, 3.392, 15.161], [9.252, 5.818, 6.394], [8.962, 2.128, 6.879], [5.344, 9.761, 15.33], [9.484, 4.051, 14.465], [9.746, 4.379, 5.75], [3.961, 7.389, 9.108], [6.796, 8.162, 7.655], [7.65, 5.815, 6.799], [4.055, 0.388, 8.235], [0.745, 3.134, 7.657], [4.064, 0.535, 10.758], [5.153, 6.566, 21.366], [8.744, 5.086, 15.452], [5.473, 0.512, 17.338], [8.566, 5.734, 17.311], [5.152, 2.682, 22.84], [6.995, 8.278, 18.753], [3.402, 3.978, 22.47], [0.003, 8.061, 18.819], [1.653, 2.683, 22.842], [6.904, 9.229, 22.467], [10.403, 0.2, 21.081], [6.902, 2.729, 20.885], [7.635, 8.566, 13.206], [5.155, 7.934, 22.838], [5.152, 10.375, 22.892], [6.914, 4.74, 17.826], [3.401, 2.728, 20.885], [1.255, 5.241, 17.907], [3.403, 9.229, 22.467], [9.906, 4.264, 17.928], [6.9, 3.978, 22.47], [10.425, 2.398, 18.668], [7.138, 9.854, 17.111], [1.717, 3.867, 19.174], [3.403, 0.201, 21.078], [4.974, 1.715, 15.586], [8.651, 6.565, 21.368], [10.406, 7.979, 20.881], [3.493, 0.264, 17.738], [1.575, 1.334, 19.319], [10.403, 9.226, 22.469], [1.606, 6.685, 19.237], [3.404, 5.451, 21.08], [3.182, 8.704, 13.203], [10.41, 6.788, 17.196], [1.652, 6.565, 21.365], [7.051, 7.213, 16.952], [10.065, 0.98, 17.297], [8.545, 2.005, 19.291], [8.653, 7.934, 22.838], [8.652, 10.375, 22.897], [6.733, 3.004, 18.824], [5.177, 1.652, 19.183], [4.947, 4.853, 15.562], [10.404, 2.726, 20.888], [7.141, 8.639, 15.181], [0.994, 10.125, 13.466], [3.189, 2.48, 18.722], [8.912, 9.285, 18.692], [5.154, 1.315, 21.367], [3.404, 7.978, 20.883], [1.652, 5.124, 22.893], [5.152, 5.125, 22.894], [5.024, 5.771, 17.476], [1.653, 1.315, 21.369], [8.654, 2.684, 22.842], [9.901, 4.858, 13.13], [4.542, 4.026, 18.386], [8.649, 5.124, 22.896], [6.901, 5.451, 21.08], [2.758, 5.316, 16.638], [6.906, 7.979, 20.882], [1.652, 7.933, 22.836], [6.905, 0.203, 21.079], [1.654, 10.374, 22.895], [3.465, 8.765, 18.633], [10.402, 3.979, 22.471], [1.487, 9.172, 18.271], [5.399, 6.798, 19.209], [3.976, 7.624, 17.15], [8.655, 1.316, 21.37], [10.4, 5.451, 21.082], [10.365, 7.766, 15.556], [1.05, 8.168, 14.279], [6.834, 2.025, 17.194], [9.103, 9.066, 15.78], [6.094, 3.268, 15.748], [4.288, 9.061, 11.726], [6.554, 7.208, 12.793], [4.273, 8.124, 15.016], [1.888, 2.592, 17.02], [8.612, 6.753, 19.2], [7.065, 0.684, 14.124], [8.964, 9.326, 12.209], [1.554, 0.341, 17.236], [8.911, 10.202, 17.133]]}, "run_times": ["melt and quench of 2 cells with the learned potential PET-MAD, 64 runs (158 atoms): 1,994 to 8,509 s each on 4 vCPUs (AMD EPYC, Intel Xeon).", "r²SCAN relaxation, 126 runs (158 atoms): 89 to 1,089 s each on 16 vCPUs (AMD EPYC, Intel Xeon).", "HSE06 single point, 4 runs (158 atoms): 384 to 628 s each on 16 vCPUs (AMD EPYC, Intel Xeon)."]}